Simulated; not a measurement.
{"formula": "LuIr2", "space_group": "Fd-3m", "property": "phonon-limited electrical resistivity", "method": {"name": "Harmonic phonons and their coupling to the electrons by linear response in r²SCAN, without spin–orbit coupling, and then the Boltzmann equation, whose result our own script scales to the converged plasma energy", "program": "dft", "known_error": "In our tests it gave 0.35 to 1.6 times the measured resistivities of 37 compounds, and typically 0.85 times."}, "notes": ["The mesh of phonons stands for a supercell 13 Å wide. The electrons' smearing of 0.4 eV, with which the phonons were calculated, can hide a weak charge-density wave. For the sums over the Fermi surface, the phonons and their coupling were interpolated onto a much denser mesh.", "The wire is a square one along an edge of the cubic cell, whose walls scatter every electron diffusely. Wires in other directions may differ: in our two tests on cubic metals, they gave up to 7% more in NiAl, and about twice as much in ReO₃.", "Spin–orbit coupling is left out, which may matter with Ir.", "In our tests on 20 superconductors, λ in r²SCAN was typically 1.5 times the value inferred from experiment.", "The remaining notes are on the crystal's structure and ground state.", "A real form can lie above another if it is made at high pressure or temperature. DFT can also misrank two forms, as r²SCAN puts rutile above anatase, and hcp Co above bcc."], "caution": "Some of these results are doubtful; see the notes after them.", "structure": {"origin_choice": 2, "cell": {"a": 7.463}, "sites": [["Lu", "8a", 0.125, 0.125, 0.125], ["Ir", "16d", 0.5, 0.5, 0.5]], "relaxed_in": "r²SCAN", "starting_structure": "a measured one from the Crystallography Open Database"}, "values": {"resistivity_300K_microohm_cm": 75, "resistivity_rise_300K_percent_per_K": 0.35, "resistivity_77K_microohm_cm": 15, "resistivity_of_8nm_wire_along_best_of_three_axes_300K_microohm_cm": 110, "current_weighted_mean_free_path_300K_nm": 3.2, "drude_lifetime_300K_fs": 8.6, "electronic_thermal_conductivity_by_wiedemann_franz_300K_W_per_m_K": 9.7, "plasma_energy_eV": 2.7, "root_mean_square_fermi_speed_1e6_m_per_s": 0.29, "states_of_both_spins_at_fermi_level_per_eV_per_atom": 0.59, "electron_phonon_coupling_lambda": 0.43, "transport_electron_phonon_coupling": 0.51, "phonon_energy_below_which_half_of_the_transport_coupling_lies_meV": 11, "phonon_energy_below_which_half_of_the_resistivity_at_77K_lies_meV": 10}, "ground_state": {"method": "r²SCAN", "program": "dft", "energy_above_hull_meV_per_atom": 21, "magnetic_order": "none"}, "notes_on_the_results": {"notes": ["A separate calculation in PBEsol, with spin–orbit coupling, gave 130 μΩ cm at 300 K, so either value may be well off.", "In μΩ cm, the resistivity is 1207 times the transport coupling, λ_tr, over the square of the plasma energy in eV, times 0.98 for how fully 300 K excites the phonons, and times 0.95 for the rest: the current favours the states that scatter least, and the bands change within kT of the Fermi level. The rise with temperature and the value at 77 K are by Ziman's formula, which at 77 K lay 10 to 80% above the full Boltzmann equation in our tests.", "The mean free path isn't scaled to the converged plasma energy, and its convergence with the mesh for the Fermi surface wasn't checked. With an eighth of the points on the mesh for the Fermi surface, the resistivity comes out within 1%, and the wire's differs by under 1%. The full mesh's density of states is within 3% of the converged one. The phonons' own mesh wasn't refined. At q = (0.5, 0.5, 0.5) in the reciprocal axes of the cell that is given, where a distortion would double the primitive cell, the phonons are merely interpolated, so an instability there could be missed.", "The remaining notes are on the crystal's structure and ground state.", "The crystal lies 21 meV per atom above another structure of this formula, one from OQMD in space group P6_3/mmc.", "Spin–orbit coupling takes the ground state's density of states at the Fermi level from 0.55 to 0.68 per eV per atom."]}, "run_times": {"this_property": ["r²SCAN single point, 2 runs (6 atoms): 8 s (5×5×5 k-mesh) and 11 s (1,024 k-points) on 4 vCPUs (Intel Xeon).", "r²SCAN relaxation (6 atoms, 7×7×7 k-mesh, 2 steps): 12 s on 4 vCPUs (Intel Xeon).", "r²SCAN DFPT electron–phonon coupling with its ground state, Boltzmann resistivity and Eliashberg equations (6 atoms, 432 k-points, 16-point q-mesh, 8,192-point fine k- and q-mesh): 31 min on 16 vCPUs (Intel Xeon).", "Together these used 8.3 vCPU-hours."]}}